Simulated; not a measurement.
{"formula": "RbAuGa2Br8", "space_group": "P-3", "property": "effective masses", "method": {"name": "r²SCAN+rVV10 without spin–orbit coupling or phonons, as the bare bands' conductivity masses, averaged over each edge's carriers at 300 K", "program": "The DFT code and BoltzTraP2 26.3.1", "known_error": "We have no test on bands as narrow as its holes', whose masses depend strongly on the functional, and whose real carriers often hop as small polarons, while in our tests the electrons' masses of 12 semiconductors were 8% off HSE06's."}, "notes": ["A carrier's mass is the harmonic mean over directions.", "The distance to the next band is the least at one k-point, among the states within 0.1 eV of the edge.", "Spin–orbit coupling on its heavy atoms can change the masses markedly.", "The remaining notes are on the crystal's structure and ground state.", "In our tests on compounds of Rh, Ir, Pd, Pt or Au with oxygen or a halogen, the gap in r²SCAN+rVV10 was typically 30 to 50% narrower than HSE06's, which may itself be too wide.", "With spin–orbit coupling a gap in r²SCAN+rVV10 is usually too narrow, so it needn't be nearer the real one than the gap without."], "structure": {"cell": {"a": 6.678, "c": 9.615}, "sites": [["Rb", "1a", 0, 0, 0], ["Au", "1b", 0, 0, 0.5], ["Ga", "2d", "1/3", "2/3", 0.2474], ["Br", "2d", "1/3", "2/3", 0.0045], ["Br", "6g", -0.0049, 0.336, 0.3221]], "relaxed_in": "r²SCAN+rVV10", "starting_structure": "a calculated one from the Alexandria database"}, "values": {"electron_mass_mₑ": 0.35, "electron_masses_by_direction_mₑ": {"in the ab plane": 0.36, "along c": 0.33}, "electron_density_of_states_mass_mₑ": 0.34, "effective_density_of_conduction_states_at_300_K_per_cm3": 4.9e+18, "conduction_bottom_at": "Γ", "distance_to_the_next_conduction_band_eV": 1.32, "hole_mass_mₑ": 4.1, "hole_masses_by_direction_mₑ": {"in the ab plane": 4.2, "along c": 3.8}, "hole_density_of_states_mass_mₑ": 7.7, "effective_density_of_valence_states_at_300_K_per_cm3": 5.3e+20, "valence_top_at": "M", "distance_to_the_next_valence_band_eV": 0.0}, "ground_state": {"method": "r²SCAN+rVV10", "program": "dft", "energy_above_hull_meV_per_atom": 50, "magnetic_order": "none"}, "run_times": {"this_property": ["r²SCAN+rVV10 single point with band energies, 5 runs (12 atoms, 24 k-points): from 4 s (bands at 30 k-points) to 13 s (bands at 320 k-points) on 16 vCPUs (AMD EPYC), summing to 47 s.", "r²SCAN+rVV10 single point with band energies (12 atoms, 24 k-points, bands at 28 k-points): 7 s on 4 vCPUs (AMD EPYC).", "BoltzTraP2, band interpolation and Boltzmann transport (12 atoms, 3 bands, 466 irreducible k-points): 17 s on 4 vCPUs (AMD EPYC).", "Together these used 14 vCPU-minutes."]}}